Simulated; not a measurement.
{"formula": "Sr3SnS4", "space_group": "Pmmm", "property": "Mössbauer parameters", "of": {"nucleus": "119Sn"}, "method": {"name": "r²SCAN+rVV10", "program": "dft", "known_error": "In our tests its isomer shifts missed 27 measured ones by 0.12 mm/s on average, and its splittings were typically a quarter off, and too large for tin(II)."}, "notes": ["The parameters are for atoms at rest. Velocities are for the γ ray of 23.87 keV. The splitting has the sign of eQVzz, for the excited level's tabulated quadrupole moment Q of −132 mb (Stone, IAEA, INDC(NDS)-0833, 2021).", "The isomer shift is against CaSnO₃ or SnO₂, from the density at the nucleus by a straight line that is fitted to the measured shifts of 27 sites. How well it ranks similar crystals hasn't been tested.", "Spin–orbit coupling is left out, which can move the gradients at and beside Sn. In our tests it moved some heavy elements' by next to nothing, and Bi's in Bi₂Se₃ by over half.", "The remaining notes are on the crystal's structure and ground state.", "The gap in r²SCAN+rVV10 is typically 20 to 30% too narrow, by our tests."], "caution": "The crystal's structure or ground state is in some doubt; see the notes after the results.", "values": {"sites": {"Sn": {"isomer_shift_mm_per_s": 4.01, "quadrupole_splitting_mm_per_s": 0.19, "Vzz_1e21_V_per_m2": -2.29, "asymmetry": 0.13, "Vzz_axis": "along b (towards a neighbouring S)"}}}, "structure": {"cell": {"a": 4.224, "b": 5.961, "c": 8.456}, "sites": [["Sr", "1a", 0, 0, 0], ["Sr", "2t", 0.5, 0.5, 0.2527], ["Sn", "1c", 0, 0, 0.5], ["S", "1e", 0, 0.5, 0], ["S", "1g", 0, 0.5, 0.5], ["S", "2s", 0.5, 0, 0.253]], "relaxed_in": "r²SCAN+rVV10", "starting_structure": "a calculated one, made by putting other elements into a structure from the Materials Project or the Crystallography Open Database and relaxing it with the learned potential PET-OMat"}, "ground_state": {"method": "r²SCAN+rVV10", "program": "dft", "energy_above_hull_meV_per_atom": 40, "magnetic_order": "none"}, "notes_on_the_results": {"notes": ["By Löwdin's projections, Sn's valence shell holds 1.88 s and 1.53 p electrons, of which the p orbital along the axis of Vzz holds 0.53 electrons, and the two across it 0.50 each on average. These counts move charge from anions to cations, so they compare only between sites with like neighbours, and to about 0.03 electron. In our tests an imbalance of under 0.2 electron followed the gradient poorly. In a few test crystals an s electron was worth about +3.6 mm/s of shift, and a p electron −0.4.", "The remaining notes are on the crystal's structure and ground state.", "Another structure of this formula, one from OQMD in space group Pmm2, lies 12 meV per atom below the crystal."]}, "run_times": {"this_property": ["r²SCAN+rVV10 single point with electric field gradients (8 atoms, 200 k-points): 7 s on 4 vCPUs (AMD EPYC).", "r²SCAN+rVV10 single point (8 atoms, 200 k-points): 17 s on 4 vCPUs (AMD EPYC).", "Together these used 96 vCPU-seconds."]}}